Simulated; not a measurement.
{"formula": "Sc3RhPd2Ga3", "space_group": "P-62m", "property": "orbital make-up of the electronic states", "method": {"name": "r²SCAN, with Löwdin's projections of the states", "program": "our DFT code", "known_error": "In our tests on 61 crystals, our DFT code and VASP agreed within 0.05 eV on a centre and 1 point on a share nine times in ten, but another choice of orbitals often changes a share by 10 to 60% of itself, and typically moves a centre by 0.1 eV, or by 0.3 for an early metal's d and 0.7 for a metal's p."}, "notes": ["Our DFT code projects the states on free atoms' orbitals, made orthogonal by Löwdin's method, and our own script averages over energy, so counts and shares are approximate.", "A shell's centre is the mean energy of the middle 80% of its filled states, over all its element's atoms, and its marks are the means around their 10% and 90% points. Its count includes its share of the bonds, so a formally empty shell has one too.", "Energies are from the Fermi level, and states are counted down to −12 eV, or −17 for Sc 3d, Ga 4s and Ga 4p. A shell may have gaps between its marks, so its centre is a mean and needn't be a level. Weight in a distant band can pull a mark far out, and the centre too.", "Densities of states are of both spins, and are converged to about 5%, except beside narrow peaks and in dips. Those at the Fermi level are averaged over about 0.1 eV, so beside a steep edge they take in its tail.", "The rest of the states lies in shells that aren't named, such as most elements' outer s, or in no orbital, as between the atoms. Most metals' empty p shells aren't projected on, so their neighbours' counts and shares take in part of that weight.", "The d shell of Sc is wide enough to take in part of the neighbours' states, so its weight in the filled states and at the Fermi level can be too high."], "values": {"filled_shells": {"Sc 3d": {"electrons_per_atom": 1.8, "centre_eV": -2.22, "lower_mark_eV": -5.5, "upper_mark_eV": -0.3}, "Rh 4d": {"electrons_per_atom": 8.4, "centre_eV": -2.67, "lower_mark_eV": -4.4, "upper_mark_eV": -1.2}, "Pd 4d": {"electrons_per_atom": 9.2, "centre_eV": -3.72, "lower_mark_eV": -4.5, "upper_mark_eV": -2.6}, "Ga 4s": {"electrons_per_atom": 1.2, "centre_eV": -6.62, "lower_mark_eV": -8.4, "upper_mark_eV": -2.2}, "Ga 4p": {"electrons_per_atom": 2.4, "centre_eV": -2.66, "lower_mark_eV": -5.7, "upper_mark_eV": -0.4}}, "states_at_the_fermi_level_per_eV_per_atom": 0.65, "mean_states_per_eV_per_atom_in_ranges_from_the_fermi_level": {"−1.5 to 0 eV": 0.54, "−0.3 to 0 eV": 0.58, "0 to 0.3 eV": 0.64, "0 to 1.5 eV": 0.5}, "shares_at_the_fermi_level_percent": {"Sc 3d": 39, "Ga 4p": 37, "Rh 4d": 10, "Pd 4d": 5, "Ga 4s": 1, "the rest": 7}, "states_at_the_fermi_level_per_eV_per_atom_of_its_element": {"Sc 3d": 0.77, "Rh 4d": 0.61, "Pd 4d": 0.15, "Ga 4s": 0.026, "Ga 4p": 0.72}}, "structure": {"cell": {"a": 7.314, "c": 3.286}, "sites": [["Sc", "3f", 0.3872, 0, 0], ["Rh", "1a", 0, 0, 0], ["Pd", "2d", "1/3", "2/3", 0.5], ["Ga", "3g", 0.724, 0, 0.5]], "relaxed_in": "r²SCAN", "starting_structure": "a calculated one from the Open Quantum Materials Database"}, "ground_state": {"method": "r²SCAN", "program": "our DFT code", "energy_above_hull_meV_per_atom": 10, "magnetic_order": "none"}, "notes_on_the_results": {"notes": ["Within 1.5 eV of the Fermi level the density of states, per eV and atom and averaged over about 0.1 eV, is highest (0.77) at +1.30 eV. It stays above half of that from +0.88 to +1.48 eV. Within 1.5 eV of the Fermi level it is lowest (0.25) at +0.70 eV."]}, "run_times": {"this_property": ["Our DFT code, r²SCAN single point with density of states (9 atoms, 396 k-points, 2,420-point k-mesh for the density of states): 26 s on 16 vCPUs (AMD EPYC)."]}}